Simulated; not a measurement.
{"formula": "Cs2Rb3Cl5", "space_group": "C2/m", "property": "spin–orbit splittings at the band edges", "method": {"name": "r²SCAN with spin–orbit coupling", "program": "dft", "known_error": "In our tests on 11 semiconductors with no atom heavier than tellurium, r²SCAN's split-off energies were typically 5% under the measured ones (in Carrier and Wei, arXiv:cond-mat/0403409), while its gaps are usually too narrow, and its spin splittings have had only one test against measurement (Sakano et al., arXiv:1205.3005)."}, "notes": ["The bands, and so the gap, were made self-consistent with spin–orbit coupling, with no atom moved.", "The crystal has an inversion, which with time reversal keeps every level twofold, so no band's spins are split.", "The remaining notes are on the crystal's structure and ground state.", "The gap of a halide in r²SCAN+rVV10 is typically 25 to 35% too narrow, by our tests."], "values": {"r²SCAN_gap_without_the_coupling_eV": 5.24, "r²SCAN_gap_with_the_coupling_eV": 5.22, "valence_top_at": "Γ", "conduction_bottom_at": "Γ", "valence_spin_splitting_meV": 0, "valence_spin_splitting_coefficient_α_eV_Å": 0, "conduction_spin_splitting_meV": 0, "conduction_spin_splitting_coefficient_α_eV_Å": 0}, "structure": {"cell": {"a": 17.047, "b": 4.549, "c": 12.175, "beta": 126.64}, "sites": [["Cs", "4i", 0.1709, 0, 0.7696], ["Rb", "2a", 0, 0, 0], ["Rb", "4i", 0.3865, 0, 0.6259], ["Cl", "2d", 0, 0.5, 0.5], ["Cl", "4i", 0.2068, 0, 0.3043], ["Cl", "4i", 0.4037, 0, 0.0841]], "relaxed_in": "r²SCAN+rVV10", "starting_structure": "a calculated one from the Alexandria database"}, "ground_state": {"method": "r²SCAN+rVV10", "program": "dft", "energy_above_hull_meV_per_atom": 54, "magnetic_order": "none"}, "notes_on_the_results": {"notes": ["Without the coupling, neither edge is a threefold level that lies clear of the other bands, so no split-off energy is given."]}, "run_times": {"this_property": ["r²SCAN single point, 2 runs (10 atoms): 10 s (30 k-points) and 21 s (120 k-points) on 4 vCPUs (Intel Xeon).", "r²SCAN single point with band energies (10 atoms, 30 k-points, bands at 63 k-points): 13 s on 16 vCPUs (Intel Xeon).", "r²SCAN single point with band energies (10 atoms, 30 k-points, bands at 5 k-points): 12 s on 4 vCPUs (Intel Xeon).", "r²SCAN+SOC single point with band energies (10 atoms, 30 k-points, with a search for the band edges over many further k-points): 17 s on 16 vCPUs (Intel Xeon).", "Together these used 11 vCPU-minutes."]}}